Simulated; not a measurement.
{"formula": "Rb2RuCl5", "space_group": "P4/mmm", "property": "relaxed structure and formation energy", "method": {"name": "r²SCAN+rVV10", "program": "dft"}, "notes": ["A learned potential took the relaxation's first steps, and DFT finished it. No distortion of lower symmetry was looked for, except any that an order of spins or orbitals brings, so the crystal may be unstable against one.", "The hull is built from a list of measured and predicted phases of these elements, in the same method. Most of those were relaxed by a learned potential and then loosely by DFT, which in a few left the potential's cell as it was.", "In our tests the cohesive energies of 22 transition metals missed by 0.4 eV per atom on average, and a compound carries its elements' errors in proportion.", "The states at the Fermi level are averaged over about 0.1 eV.", "A label such as Cl1 counts that element's sites, in the structure's order.", "The formation energy is relative to bcc Rb, hcp Ru and Cl₂ molecules.", "Our list of phases has no other structure of this formula, so none was compared.", "Without a U, r²SCAN+rVV10 can turn an insulating oxide or halide with moments into a metal.", "The calculation leaves out spin–orbit coupling, which is strong on Ru, and can change or remove the moments, and with them the order and any gap.", "r²SCAN+rVV10 can give a metal moments that are too large, or that the real one lacks, and can choose the wrong order."], "structure": {"cell": {"a": 6.928, "c": 4.818}, "sites": [["Rb", "2e", 0, 0.5, 0.5], ["Ru", "1a", 0, 0, 0], ["Cl", "1b", 0, 0, 0.5], ["Cl", "4j", 0.2412, 0.2412, 0]], "relaxed_in": "r²SCAN+rVV10", "before_relaxation": {"source": "a calculated one from the Open Quantum Materials Database", "space_group": "P4/mmm", "cell": {"a": 7.061, "c": 4.792}, "sites": [["Rb", "2e", 0, 0.5, 0.5], ["Ru", "1a", 0, 0, 0], ["Cl", "1b", 0, 0, 0.5], ["Cl", "4j", 0.2393, 0.2393, 0]]}}, "values": {"formation_energy_eV_per_atom": -1.569, "energy_above_hull_meV_per_atom": 56, "cohesive_energy_eV_per_atom": 3.43, "band_gap_eV": 0.0, "states_at_fermi_level_per_eV_per_atom": 0.38, "unenhanced_sommerfeld_coefficient_mJ_per_K2_per_mol_of_atoms": 0.9, "density_g_per_cm3": 3.23, "volume_Å3_per_atom": 28.91, "magnetic_order": "antiferromagnetic", "kind_of_order_is_decided_in_this_method": true, "net_moment_μB_per_formula_unit": 0.0, "dimensions_of_bonding": 3, "is_polar": false, "nearest_neighbours_Å": {"Ru–Cl": 2.36, "Rb–Cl": 3.44}, "neighbours": {"Rb": "10 Cl (8 at 3.44 and 2 at 3.46 Å)", "Ru": "6 Cl (4 at 2.36 and 2 at 2.41 Å) [RuCl₆ octahedron]", "Cl1": "2 Ru at 2.41 Å (180° apart) and 4 Rb at 3.46 Å", "Cl2": "1 Ru at 2.36 Å and 4 Rb at 3.44 Å"}, "lowest_mixture_of_other_formulas": [{"formula": "Rb3Ru2Cl9", "space_group": "P6_3/mmc", "share_of_atoms": 0.875, "formation_energy_eV_per_atom": -1.531, "structure_is_by_analogy": true}, {"formula": "RbCl", "space_group": "Pm-3m", "share_of_atoms": 0.125, "formation_energy_eV_per_atom": -2.282, "structure_is_from": "the Materials Project"}], "energy_above_that_mixture_meV_per_atom": 56}, "notes_on_the_results": {"notes": ["Through its 6 Cl, Ru shares corners with 2 Ru (Ru–Cl–Ru 180°). That count leaves out Rb.", "The RbCl in the mixture lies 5 meV per atom below its usual form, which is in space group Fm-3m (COD 9009736)."], "on_the_method": {"known_error": "On compounds with a large volume per atom in our tests, it missed measured formation enthalpies by 0.06 eV per atom and volumes by 1.7% on average. Its competing phases and elements may have used any of our builds. Put on one zero, their energies agreed within 0.13 meV per atom in nine of ten, but about one magnetic run in fifty ended in another state."}}, "run_times": {"relaxation_and_ground_state": ["The learned potential PET-MAD, first guess at the structure, which DFT may not use (8 atoms): 11 s on 4 vCPUs (AMD EPYC).", "r²SCAN+rVV10 single point, 12 runs: from 8 s (8 atoms, 175 k-points, light settings) to 29 s (16 atoms, 54 k-points, spin-polarised, light settings) on 4 vCPUs (Intel Xeon), summing to 2.8 min.", "r²SCAN+rVV10 single point, 11 runs (spin-polarised): from 6 s (16 atoms, 64 k-points, light settings) to 26 s (32 atoms, 32 k-points, light settings) on 16 vCPUs (Intel Xeon), summing to 2.5 min.", "r²SCAN+rVV10 relaxation (8 atoms, 160 k-points, spin-polarised, 5 steps): 14 s on 16 vCPUs (Intel Xeon).", "r²SCAN+rVV10 single point with band energies (16 atoms, 180 k-points, bands at 72 k-points, spin-polarised): 83 s on 16 vCPUs (Intel Xeon).", "Together these used 77 vCPU-minutes."]}}